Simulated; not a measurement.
{"formula": "ZrAl7", "space_group": "Fm-3m", "property": "optical response and colour of a metal", "method": {"name": "r²SCAN", "program": "dft", "known_error": "In our tests on 21 metals, its reflectance near 633 nm missed the measured one by 4 percentage points in the median, but by 19 to 28 in copper, TiN and AuAl₂, and in an earlier test by 38 in VN."}, "notes": ["The spectrum is that of independent particles, without local fields or spin–orbit coupling. The free electrons' damping isn't calculated, but taken as 0.1 eV. The transitions between bands are smeared by 0.1 eV, and their lifetimes, which would smooth peaks and dips, are left out.", "A reflectance is a flat surface's at normal incidence, and the colour is that of its mirror reflection in daylight. They and ε are means over polarisations. The film is free-standing and has that mean ε, and the sunlight is AM1.5G. The sphere is far smaller than the wavelength, and a value for a range is a mean over photon energy. The dip is the lowest clear local minimum from 390 to 750 nm, and its place is only rough.", "The lowest plasmon is taken as the first energy at which ε₁ rises through zero with an ε₂ under 2, or under 5 if that zero is sharp. The strongest peak of energy loss can lie far higher. Over 8 eV ε₁ often grazes zero, so the plasmon can be many eV wide, and another zero could have counted. Its energy hasn't been tested against measurement."], "structure": {"cell": {"a": 8.134}, "sites": [["Zr", "4a", 0, 0, 0], ["Al", "4b", 0.5, 0.5, 0.5], ["Al", "24d", 0, 0.25, 0.25]], "relaxed_in": "r²SCAN", "starting_structure": "a calculated one from the Alexandria database"}, "values": {"unscreened_plasma_energy_of_free_electrons_eV": 6.61, "lowest_plasmon_eV": 16.17, "interband_onset_eV": null, "reflectance_percent": {"450 nm": 64, "550 nm": 69, "633 nm": 79, "650 nm": 79}, "permittivity_at_633_nm": {"ε1": -24, "ε2": 20}, "dip_in_reflectance": {"wavelength_nm": 420, "reflectance_percent": 63}, "interband_ε2": {"0.5 eV": 159, "0.75 eV": 88, "1 eV": 85, "1.25 eV": 40, "1.5 eV": 30, "2 eV": 18, "3 eV": 18, "5 eV": 7.3}, "plasmonic_quality_−ε1/ε2_at_633_nm": 1.2, "colour_CIELAB": {"L*": 87, "a*": 4, "b*": 5, "C*": 7}, "sunlight_absorbed_by_an_opaque_piece_percent": 22, "daylight_through_a_10_nm_film_percent": 20, "absorption_of_a_small_sphere_in_water_um2_per_um3": {"400 to 700 nm": 11, "700 to 1350 nm": 1.9}, "mean_interband_ε2_from_800_to_2500_nm": 71}, "ground_state": {"method": "r²SCAN", "program": "dft", "energy_above_hull_meV_per_atom": 88, "magnetic_order": "none"}, "notes_on_the_results": {"notes": ["With the transitions between bands, the lowest plasmon lies at 16.17 eV, where the mean ε₁ rises through zero and ε₂, with the free electrons' part, is 0.09.", "The mean ε₂ of the transitions between bands is already over 1 at 0.3 eV, the lowest energy that is looked at, so no onset is given. A clear window, in which it stays under 1 just above the plasmon, is looked for only where the plasmon lies under 5 eV.", "The absorption of a small sphere of it in water has no strong, clear peak between 0.5 and 5 eV, but rises to 44 μm² per μm³ by 5 eV. The sphere's plasmon needs ε₁ near −3.5 and a small ε₂."]}, "run_times": {"this_property": ["r²SCAN single point with independent-particle optics (8 atoms, 432 k-points, 64 bands, k·p interpolation between the k-points): 16 s on 4 vCPUs (Intel Xeon)."]}}